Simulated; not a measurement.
{"material": "amorphous SiO₂/largely crystalline HfO₂ with an oxide layer of 75% Ho and 25% Ge", "family": "dipole layers between amorphous silica and largely crystalline hafnia", "design": {"dopant": "Ho", "codopant": "Ge", "share": 25}, "added_cations_1e14_per_cm2": {"Ge": 1.81, "Ho": 5.44}, "method": "Learned potentials made this structure. NEP89 quenched the two films, and PET-MAD relaxed them, and then, with every mass set to 25 u, melted the middle of the stack at 5000 K, held it at 3200 K for 4.5 ps, cooled it to 1400 K in 9 ps and then to 100 K, and relaxed it. r²SCAN in our DFT code at 500 eV (PAW, Γ point, dipole correction) then relaxed it for up to 12 steps, towards 0.12 eV/Å. Atoms tagged 0 stayed where the potentials put them, and those tagged 2 moved as one body. The undoped stacks' and crystalline oxides' values were calculated beforehand in our DFT code, with the same PAW files. A threshold shift is the vacuum step of a blank, which is the same stack with a layer of HfO₂, less this stack's. The learned potential is poor for open 4f shells, so it melted Y in place of Ho, and only the DFT relaxation tells the two apart. There Ho is trivalent, with its 4f electrons held in the core, so their levels are left out of the gap.", "check_against_measurements": "This method missed its check: for six elements, differences between mean shifts were 0.32 V off, where 0.25 was allowed and predicting no change gives 0.44. That supports a large change's direction, and not its size. The other quantities are unchecked. No measured shift was compared for Ge. No measured shift was compared for Ho.", "limits": "There is no silicon channel, gate metal or fixed charge, and the layer was put at the interface by hand. The potentials have no explicit long-range electrostatics. PET-MAD's energies favour large dipoles more than r²SCAN's do, so it probably exaggerates differences between layers. The slab's free faces can set its gap. The melt's height is fixed by an assumed volume for each oxide, which the added thickness mostly repeats.", "note": "This is one small glass. Its step scatters from glass to glass by 0.6 to 1.2 V, depending on the layer, so only the mean of many is a prediction. A state's shares are as our DFT code divides it among the atoms, and another division would give other shares.", "caution": "Some of these results are doubtful; see the notes after them.", "zero_of_the_shifts": "The blank only adds HfO₂ to HfO₂, which should shift nothing, yet its vacuum step lies 0.26 ± 0.05 V from that of the stack with no layer, for an unknown cause. So the zero of these shifts is unsure by about that much, and those from the blank were mostly more negative than the measured ones.", "threshold_shift_of_all_cells_V": {"mean": -0.332, "standard_error": 0.077, "cells": 127, "mean_from_the_stack_with_no_layer": -0.067}, "r2SCAN": {"vacuum_step_hafnia_less_silica_eV": -0.917, "slab_gap_eV": 4.18, "highest_filled_state_shares": {"Si": 0.0, "O": 0.95, "Hf": 0.05, "Ge": 0.0, "Ho": 0.0}, "lowest_empty_state_shares": {"Si": 0.02, "O": 0.55, "Hf": 0.3, "Ge": 0.1, "Ho": 0.04}, "threshold_shift_V": -0.627, "largest_force_left_eV_per_angstrom": 0.107, "dopants": {"Ge": {"effective_coordination_number": 3.99, "oxygen_bond_angstrom": 1.755, "share_of_its_oxygens_on_Si": 0.12, "share_of_its_oxygens_on_Hf": 0.62}, "Ho": {"effective_coordination_number": 5.65, "oxygen_bond_angstrom": 2.287, "share_of_its_oxygens_on_Si": 0.36, "share_of_its_oxygens_on_Hf": 0.6}}, "Si_O_Si_bridges": 43, "oxygens_on_one_Si": 10, "O_O_bonds": 0}, "structure_from_the_learned_potentials": {"cell_angstrom": [10.5, 10.5, 29.0], "elements": "Si O Si Si Si O O O O Si O O Si O O O O O Si O O Si O O Si Si O Si O Si O O O O Si O O Si O Si O O O Si Si O Si Si Si O Si O O O Si O O O O O O O O Si O O O O O Si O O Hf O Hf O O O O O O Hf O O O Hf Hf O Hf O O Hf Hf Hf O O Hf O Hf O O Hf Hf Hf O Hf O O O Hf O O Hf Hf Hf O O O O O O Hf O O Hf O O O O O O O O O O Hf O O Hf Hf O O O O O O O Ge O O Ho O O Ho Ho O O Ho O Ho O Ge O O Ho", "tags": "000010011100010000011100110110011101101110000110110000111001101111001000221212122212212122222111211121122122221122122121122111222221111112111111111111111111111111111", "positions_angstrom": [[8.664, 9.329, 6.188], [10.185, 8.838, 6.127], [7.684, 6.596, 6.041], [7.259, 2.282, 8.467], [8.104, 8.321, 11.62], [2.057, 10.131, 6.109], [5.978, 1.662, 7.673], [2.291, 5.807, 11.181], [5.162, 1.526, 13.768], [2.795, 2.351, 9.047], [9.453, 3.037, 5.194], [3.985, 9.291, 7.584], [4.941, 5.082, 6.214], [9.969, 10.04, 9.892], [10.035, 4.465, 7.443], [1.264, 8.725, 8.173], [8.048, 9.364, 7.708], [1.68, 3.224, 8.24], [7.469, 8.053, 8.507], [3.394, 0.086, 12.348], [3.717, 7.386, 9.714], [3.892, 0.533, 13.865], [6.226, 5.941, 5.698], [8.746, 0.332, 5.577], [5.219, 4.377, 9.162], [3.826, 6.355, 10.985], [8.416, 2.32, 7.351], [8.854, 0.497, 10.731], [4.107, 3.225, 9.265], [5.539, 1.998, 6.127], [4.389, 0.881, 5.857], [10.244, 5.516, 12.107], [0.407, 7.442, 10.234], [7.931, 1.404, 9.7], [3.386, 0.126, 6.898], [2.594, 1.546, 10.467], [0.336, 4.85, 9.817], [2.026, 5.938, 6.061], [7.865, 9.937, 11.502], [3.176, 0.008, 10.752], [6.7, 3.693, 9.088], [6.88, 1.986, 5.204], [7.811, 8.13, 5.44], [4.512, 8.522, 8.885], [0.859, 4.606, 8.357], [9.584, 1.357, 11.917], [0.13, 5.011, 13.63], [1.22, 8.806, 6.551], [0.7, 5.988, 10.878], [4.976, 5.277, 10.498], [9.922, 4.499, 5.814], [8.8, 5.603, 5.419], [1.813, 5.718, 7.662], [5.887, 7.891, 8.367], [10.44, 7.906, 13.716], [0.49, 3.436, 13.547], [7.115, 7.452, 12.493], [4.932, 5.23, 7.818], [3.539, 5.602, 5.596], [1.88, 9.543, 10.617], [9.445, 4.945, 14.754], [0.9, 5.006, 5.298], [4.439, 9.818, 9.985], [0.687, 8.952, 9.691], [8.002, 7.883, 10.023], [9.594, 8.164, 12.349], [4.967, 3.49, 5.903], [1.839, 7.519, 5.808], [1.139, 9.001, 13.694], [8.409, 1.913, 5.78], [7.998, 6.759, 7.655], [3.024, 1.074, 8.142], [6.214, 5.304, 22.28], [7.326, 3.554, 21.99], [4.796, 0.173, 19.629], [10.047, 0.051, 21.792], [0.922, 6.49, 13.972], [7.656, 1.805, 23.804], [4.96, 4.194, 14.926], [4.847, 1.801, 23.756], [10.046, 3.547, 21.788], [3.55, 0.051, 23.379], [1.14, 3.408, 18.295], [2.078, 0.05, 21.987], [7.327, 0.056, 21.99], [1.777, 8.861, 18.027], [0.962, 1.801, 22.269], [5.894, 5.363, 20.182], [0.964, 8.801, 22.272], [2.405, 8.802, 23.801], [2.405, 1.804, 23.795], [8.802, 3.551, 23.377], [0.964, 5.3, 22.27], [9.804, 3.7, 19.624], [8.854, 1.911, 19.578], [8.656, 8.84, 19.884], [6.215, 8.805, 22.278], [7.221, 8.952, 16.37], [9.702, 6.925, 19.633], [8.242, 7.021, 18.087], [4.798, 0.054, 21.796], [4.533, 6.86, 19.724], [1.923, 5.382, 18.333], [8.801, 0.053, 23.379], [7.658, 5.302, 23.806], [8.836, 5.595, 16.675], [10.099, 1.802, 23.748], [4.848, 5.303, 23.754], [2.076, 7.051, 21.988], [6.211, 1.804, 22.279], [8.814, 3.878, 17.677], [5.704, 3.744, 17.836], [3.55, 7.05, 23.38], [3.548, 3.551, 23.379], [9.893, 0.01, 19.527], [10.045, 7.05, 21.788], [4.848, 8.801, 23.751], [2.653, 8.335, 16.324], [2.405, 5.301, 23.8], [8.719, 5.276, 20.037], [3.521, 1.946, 19.268], [8.804, 7.052, 23.38], [7.658, 8.808, 23.805], [0.772, 1.749, 20.232], [4.938, 3.631, 19.673], [3.478, 4.983, 19.623], [4.797, 7.052, 21.795], [10.1, 5.299, 23.745], [4.797, 3.551, 21.796], [2.077, 3.553, 21.983], [10.1, 8.796, 23.748], [7.061, 5.647, 15.832], [0.733, 8.862, 20.014], [5.749, 8.764, 20.062], [3.162, 5.233, 16.838], [7.255, 8.758, 18.434], [0.75, 5.342, 20.159], [7.326, 7.055, 21.995], [9.11, 9.63, 16.059], [5.126, 5.402, 16.598], [10.376, 8.915, 17.395], [8.542, 0.043, 17.907], [5.993, 1.86, 20.069], [1.096, 0.461, 18.127], [2.673, 7.242, 18.955], [5.977, 0.02, 18.054], [9.448, 7.937, 14.976], [6.001, 2.877, 14.487], [9.723, 0.627, 14.788], [0.121, 6.173, 17.805], [6.174, 5.984, 13.654], [4.842, 6.954, 15.211], [5.422, 7.193, 17.939], [7.371, 2.044, 17.879], [4.836, 8.968, 16.52], [2.578, 1.161, 14.517], [4.246, 6.816, 12.47], [8.896, 2.6, 13.915], [3.534, 9.782, 18.433], [3.011, 7.712, 14.229], [4.314, 9.614, 14.516], [1.829, 1.881, 18.832], [7.244, 2.202, 15.565], [7.042, 3.69, 13.3], [0.91, 0.69, 13.304]]}, "structure_after_r2SCAN": {"cell_angstrom": [10.5, 10.5, 29.0], "elements": "Si O Si Si Si O O O O Si O O Si O O O O O Si O O Si O O Si Si O Si O Si O O O O Si O O Si O Si O O O Si Si O Si Si Si O Si O O O Si O O O O O O O O Si O O O O O Si O O Hf O Hf O O O O O O Hf O O O Hf Hf O Hf O O Hf Hf Hf O O Hf O Hf O O Hf Hf Hf O Hf O O O Hf O O Hf Hf Hf O O O O O O Hf O O Hf O O O O O O O O O O Hf O O Hf Hf O O O O O O O Ge O O Ho O O Ho Ho O O Ho O Ho O Ge O O Ho", "tags": "000010011100010000011100110110011101101110000110110000111001101111001000221212122212212122222111211121122122221122122121122111222221111112111111111111111111111111111", "positions_angstrom": [[8.664, 9.329, 6.188], [10.185, 8.838, 6.127], [7.684, 6.596, 6.041], [7.259, 2.282, 8.467], [8.132, 8.484, 11.582], [2.057, 10.131, 6.109], [5.978, 1.662, 7.673], [2.262, 5.813, 11.111], [5.175, 1.893, 13.41], [2.791, 2.358, 9.038], [9.453, 3.037, 5.194], [3.985, 9.291, 7.584], [4.941, 5.082, 6.214], [10.028, 10.132, 9.851], [10.035, 4.465, 7.443], [1.264, 8.725, 8.173], [8.048, 9.364, 7.708], [1.68, 3.224, 8.24], [7.469, 8.053, 8.507], [3.369, 0.153, 12.299], [3.654, 7.377, 9.607], [3.98, 0.84, 13.684], [6.226, 5.941, 5.698], [8.746, 0.332, 5.577], [5.212, 4.381, 9.164], [3.771, 6.393, 10.904], [8.416, 2.32, 7.351], [8.949, 0.622, 10.69], [4.109, 3.219, 9.267], [5.539, 1.998, 6.127], [4.389, 0.881, 5.857], [10.23, 5.622, 12.059], [0.372, 7.482, 10.187], [7.952, 1.448, 9.68], [3.386, 0.126, 6.898], [2.554, 1.552, 10.443], [0.299, 4.867, 9.798], [2.026, 5.938, 6.061], [7.967, 10.098, 11.491], [3.164, 0.02, 10.712], [6.691, 3.697, 9.082], [6.88, 1.986, 5.204], [7.811, 8.13, 5.44], [4.512, 8.522, 8.885], [0.859, 4.606, 8.357], [9.683, 1.565, 11.796], [0.212, 5.22, 13.57], [1.22, 8.806, 6.551], [0.674, 6.035, 10.821], [4.944, 5.307, 10.482], [9.922, 4.499, 5.814], [8.8, 5.603, 5.419], [1.813, 5.718, 7.662], [5.887, 7.891, 8.367], [10.463, 8.117, 13.66], [0.571, 3.638, 13.503], [7.048, 7.744, 12.437], [4.932, 5.23, 7.818], [3.539, 5.602, 5.596], [1.909, 9.516, 10.594], [9.478, 5.176, 14.62], [0.9, 5.006, 5.298], [4.444, 9.808, 9.988], [0.691, 8.987, 9.673], [8.026, 7.976, 10.011], [9.597, 8.242, 12.297], [4.967, 3.49, 5.903], [1.839, 7.519, 5.808], [1.062, 9.311, 13.607], [8.409, 1.913, 5.78], [7.998, 6.759, 7.655], [3.024, 1.074, 8.142], [6.23, 5.823, 21.95], [7.342, 4.073, 21.659], [4.81, 0.686, 19.311], [10.063, 0.571, 21.462], [0.98, 6.734, 13.841], [7.672, 2.324, 23.473], [4.946, 4.498, 14.701], [4.863, 2.321, 23.425], [10.062, 4.066, 21.458], [3.566, 0.57, 23.048], [1.153, 3.905, 17.934], [2.094, 0.57, 21.656], [7.343, 0.576, 21.66], [1.808, 9.361, 17.739], [0.978, 2.32, 21.939], [5.884, 5.857, 19.86], [0.98, 9.321, 21.941], [2.422, 9.322, 23.471], [2.421, 2.323, 23.465], [8.818, 4.071, 23.046], [0.98, 5.819, 21.94], [9.812, 4.198, 19.291], [8.882, 2.387, 19.259], [8.69, 9.351, 19.608], [6.231, 9.325, 21.948], [7.205, 9.378, 16.118], [9.722, 7.412, 19.321], [8.216, 7.507, 17.823], [4.814, 0.574, 21.465], [4.503, 7.322, 19.423], [1.908, 5.878, 17.956], [8.817, 0.573, 23.048], [7.674, 5.822, 23.476], [8.793, 6.081, 16.395], [10.116, 2.322, 23.418], [4.864, 5.822, 23.424], [2.092, 7.571, 21.658], [6.228, 2.324, 21.949], [8.769, 4.364, 17.419], [5.721, 4.172, 17.536], [3.566, 7.57, 23.05], [3.564, 4.071, 23.048], [9.931, 0.501, 19.204], [10.061, 7.57, 21.458], [4.864, 9.32, 23.421], [2.675, 8.797, 16.046], [2.421, 5.82, 23.47], [8.745, 5.781, 19.746], [3.536, 2.438, 18.933], [8.82, 7.571, 23.049], [7.674, 9.327, 23.475], [0.804, 2.268, 19.894], [4.947, 4.115, 19.359], [3.495, 5.459, 19.21], [4.813, 7.571, 21.465], [10.116, 5.819, 23.415], [4.813, 4.071, 21.466], [2.093, 4.072, 21.653], [10.116, 9.316, 23.417], [7.024, 6.035, 15.537], [0.792, 9.4, 19.722], [5.762, 9.263, 19.742], [3.115, 5.716, 16.441], [7.276, 9.254, 18.204], [0.772, 5.84, 19.818], [7.342, 7.574, 21.665], [9.089, 9.995, 15.832], [5.093, 5.801, 16.334], [10.366, 9.38, 17.217], [8.549, 0.514, 17.593], [6.023, 2.359, 19.739], [1.129, 0.962, 17.779], [2.646, 7.715, 18.636], [5.99, 0.507, 17.749], [9.484, 8.139, 14.941], [6.004, 3.206, 14.227], [9.712, 0.995, 14.608], [0.088, 6.621, 17.479], [6.099, 6.224, 13.44], [4.84, 7.333, 14.954], [5.39, 7.582, 17.652], [7.381, 2.502, 17.608], [4.876, 9.354, 16.329], [2.689, 1.468, 14.375], [4.187, 7.004, 12.324], [8.902, 2.931, 13.71], [3.563, 10.245, 18.149], [3.079, 8.152, 14.004], [4.498, 9.973, 14.349], [1.843, 2.39, 18.483], [7.246, 2.541, 15.306], [7.069, 4.027, 13.072], [0.95, 1.032, 13.266]]}, "notes_on_the_results": {"known_limit": "Where our DFT code holds a lanthanide's 4f shell in the core, it uses pslibrary's PAW files with an added f projector. That projector was set by agreement with VASP, so a repeat in VASP isn't wholly independent. "}, "run_times": ["melt and quench of 2 cells with the learned potential PET-MAD, 64 runs (165 atoms): 2,125 to 6,753 s each on 4 vCPUs (AMD EPYC, Intel Xeon).", "r²SCAN relaxation in our DFT code, 128 runs (165 atoms): 125 to 867 s each on 16 vCPUs (AMD EPYC, Intel Xeon).", "HSE06 single point in our DFT code, 4 runs (165 atoms): 452 to 1,089 s each on 16 vCPUs (AMD EPYC, Intel Xeon)."]}